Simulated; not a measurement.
{"formula": "AcPdBr", "space_group": "P-3m1", "property": "relaxed structure and formation energy", "method": {"name": "r²SCAN+rVV10", "program": "dft", "known_error": "On layered crystals in our tests, it missed measured formation enthalpies by 0.08 eV per atom and volumes by 1.9% on average."}, "notes": ["A learned potential took the relaxation's first steps, and DFT finished it. No distortion of lower symmetry was looked for, except any that an order of spins or orbitals brings, so the crystal may be unstable against one.", "The values with spin–orbit coupling rest on a further run, with no atom moved. All the others leave it out.", "The hull is built from a list of measured and predicted phases of these elements, in the same method. Most of those were relaxed by a learned potential and then loosely by DFT, which in a few left the potential's cell as it was.", "In our tests the cohesive energies of 22 transition metals missed by 0.4 eV per atom on average, and a compound carries its elements' errors in proportion.", "The formation energy is relative to fcc Pd (ferromagnetic in r²SCAN+rVV10, unlike the real metal; the moments lower that metal by about 10 meV per Pd atom), fcc Ac and solid Br₂.", "Our list of phases has no other structure of this formula, so none was compared.", "Actinium has no stable isotope, so this crystal is radioactive."], "caution": "Some of these results are doubtful; see the notes after them.", "structure": {"cell": {"a": 4.497, "c": 10.797}, "sites": [["Pd", "2d", "1/3", "2/3", 0.0307], ["Ac", "2c", 0, 0, 0.1854], ["Br", "2d", "1/3", "2/3", 0.6366]], "relaxed_in": "r²SCAN+rVV10", "before_relaxation": {"source": "a calculated one from the Alexandria database", "space_group": "C2/m", "cell": {"a": 7.887, "b": 4.558, "c": 11.456, "beta": 91.46}, "sites": [["Pd", "4i", 0.1656, 0, 0.4719], ["Ac", "4i", 0.4935, 0, 0.3254], ["Br", "4i", 0.1792, 0, 0.8421]]}}, "values": {"formation_energy_eV_per_atom": -1.458, "energy_above_hull_meV_per_atom": 68, "cohesive_energy_eV_per_atom": 4.71, "band_gap_eV": 0.69, "gap_is_direct": false, "least_direct_gap_eV": 0.75, "density_g_per_cm3": 7.26, "volume_Å3_per_atom": 31.51, "magnetic_order": "none", "formation_energy_with_spin_orbit_eV_per_atom": -1.454, "band_gap_with_spin_orbit_eV": 0.69, "least_direct_gap_with_spin_orbit_eV": 0.75, "dimensions_of_bonding": 2, "is_polar": false, "nearest_neighbours_Å": {"Pd–Pd": 2.68, "Pd–Ac": 3.09, "Ac–Br": 3.23}, "neighbours": {"Pd": "3 Pd at 2.68 Å and 6 Ac (3 at 3.09 and 3 at 3.49 Å)", "Ac": "6 Pd (3 at 3.09 and 3 at 3.49 Å), 3 Br at 3.23 Å and 1 Ac at 4.00 Å", "Br": "3 Ac at 3.23 Å [BrAc₃ trigonal pyramid]"}, "lowest_mixture_of_other_formulas": [{"formula": "AcBr3", "space_group": "P6_3/m", "share_of_atoms": 0.444, "formation_energy_eV_per_atom": -2.394, "structure_is_from": "the Materials Project"}, {"formula": "Ac3Pd5", "space_group": "P-62m", "share_of_atoms": 0.444, "formation_energy_eV_per_atom": -0.835, "structure_is_by_analogy": true}, {"formula": "AcPd", "space_group": "Cmcm", "share_of_atoms": 0.111, "formation_energy_eV_per_atom": -0.816, "structure_is_by_analogy": true}], "energy_above_that_mixture_meV_per_atom": 68}, "notes_on_the_results": {"notes": ["With a gap as narrow as this crystal's, r²SCAN+rVV10 can put the wrong valley lowest, as it does in Ge.", "The crystal's relaxation began in space group C2/m with 6 atoms in the primitive cell, and ended within 0.03 Å of the higher symmetry of space group P-3m1.", "Through its 3 Br, Ac shares corners with 6 Ac (Ac–Br–Ac 88°). That count leaves out Pd.", "The strongest bonds, judged by their lengths, form layers, and the shortest contact between those is Br–Br at 3.93 Å.", "No moments survive from a start with parallel spins.", "The band gap is indirect, from a point near k = (0.17, 0.17, 0) to L. The least direct gap lies at a point near k = (0, 0.31, 0.44). Here k is in the reciprocal axes of the conventional cell.", "In our tests on compounds of Rh, Ir, Pd, Pt or Au with oxygen or a halogen, so narrow a gap in r²SCAN+rVV10 was typically 45 to 65% narrower than HSE06's, which may itself be too wide."]}, "run_times": {"relaxation_and_ground_state": ["The learned potential PET-MAD, first guess at the structure, which DFT may not use (6 atoms): 11 s on 4 vCPUs (Intel Xeon).", "r²SCAN+rVV10 single point, 3 runs (6 atoms): from 13 s (72 k-points) to 69 s (240 k-points) on 4 vCPUs, summing to 1.9 min.", "r²SCAN+rVV10 relaxation, 2 runs (6 atoms): 1.9 min (243 k-points, 7 steps) and 3.0 min (120 k-points, 13 steps) on 16 vCPUs (Intel Xeon).", "r²SCAN+rVV10 single point with band energies (6 atoms, 120 k-points, bands at 166 k-points): 22 s on 16 vCPUs (Intel Xeon).", "r²SCAN+rVV10 single point with band energies (6 atoms, 120 k-points, bands at 93 k-points): 50 s on 4 vCPUs (Intel Xeon).", "r²SCAN+rVV10+SOC single point with band energies (6 atoms, 72 k-points, bands at 13 k-points): 43 s on 16 vCPUs (Intel Xeon).", "Together these used 1.8 vCPU-hours."]}}